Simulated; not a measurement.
{"formula": "GaAlF6", "space_group": "R-3", "property": "Seebeck coefficient against doping and temperature", "of": {"carriers": "electrons"}, "method": {"name": "Boltzmann equation at a constant relaxation time, on r²SCAN's bands with spin–orbit coupling", "program": "The DFT code and BoltzTraP2 26.3.1", "known_error": "In our only tests with gaps over 1 eV in r²SCAN, on three oxides and TiCoSb, whose gaps reach 2.2 eV, it fell short of all 14 measured coefficients, typically by a third."}, "notes": ["BoltzTraP2 interpolated the bands from 128 k-points that symmetry leaves distinct, and misses further points near the edges by about 1 meV.", "Each mass is that of one parabolic band with as many electrons and the same conductivity or Seebeck coefficient.", "The values without an axis are for grains of all orientations side by side.", "While one sign of carrier conducts, the coefficient depends on how the relaxation time changes with energy, and not on its length. The second set of values has scattering in proportion to the density of states, which in doped crystals missed measurements by more, nearly always falling short, and sometimes had the wrong sign.", "The highest power factor is sought among the dopings of 10¹⁷ to 10²¹ per cm³ that give the coefficient the carriers' own sign, and leave the Fermi level within 0.5 eV of the gap.", "Doping only moves the Fermi level in the static crystal's bands, which is crude at 10²¹ per cm³. Phonon drag and polarons are left out, and whether the crystal can be so doped or so heated isn't calculated.", "The remaining notes are on the crystal's structure and ground state.", "The gap of a halide in r²SCAN is typically 25 to 35% too narrow, by our tests."], "caution": "Some of these results are doubtful; see the notes after them.", "structure": {"cell": {"a": 4.903, "c": 12.792}, "sites": [["Ga", "3a", 0, 0, 0], ["Al", "3b", 0, 0, 0.5], ["F", "18f", 0.0082, 0.3986, 0.2481]], "relaxed_in": "r²SCAN", "starting_structure": "a calculated one from the Alexandria database"}, "values": {"net_doping_per_cm3": [1e+18, 1e+19, 1e+20, 1e+21], "seebeck_coefficient_microvolt_per_K": {"300 K": [-423, -231, -78, null], "600 K": [-513, -317, -139, null], "900 K": [-567, -369, -183, null]}, "seebeck_coefficient_with_scattering_by_density_of_states_microvolt_per_K": {"300 K": [-374, -187, -52, null], "600 K": [-465, -270, -101, null], "900 K": [-517, -321, -139, null]}, "seebeck_coefficient_by_axis_microvolt_per_K": {"a": {"300 K": [-423, -231, -78, null], "600 K": [-513, -317, -139, null], "900 K": [-566, -369, -182, null]}, "c": {"300 K": [-423, -231, -78, null], "600 K": [-513, -317, -139, null], "900 K": [-567, -370, -183, null]}}, "conductivity_over_relaxation_time_1e18_per_ohm_m_s": {"300 K": [0.048, 0.48, 4.7, null], "600 K": [0.047, 0.47, 4.6, null], "900 K": [0.046, 0.46, 4.5, null]}, "conductivity_over_relaxation_time_by_axis_1e18_per_ohm_m_s": {"a": {"300 K": [0.047, 0.46, 4.5, null], "600 K": [0.046, 0.45, 4.4, null], "900 K": [0.044, 0.44, 4.4, null]}, "c": {"300 K": [0.051, 0.51, 4.9, null], "600 K": [0.05, 0.49, 4.8, null], "900 K": [0.048, 0.48, 4.8, null]}}, "fermi_level_above_the_conduction_band_bottom_eV": {"300 K": [-0.06, 0.0, 0.13, null], "600 K": [-0.18, -0.06, 0.11, null], "900 K": [-0.32, -0.13, 0.08, null]}, "conductivity_mass_in_electron_masses": {"300 K": [0.59, 0.59, 0.61, null], "600 K": [0.6, 0.6, 0.62, null], "900 K": [0.62, 0.62, 0.63, null]}, "seebeck_mass_in_electron_masses": {"300 K": [0.58, 0.58, 0.58, null], "600 K": [0.58, 0.58, 0.59, null], "900 K": [0.59, 0.59, 0.59, null]}, "highest_power_factor_over_relaxation_time_1e10_W_per_m_K2_s": {"300 K": 3.2, "600 K": 8.8, "900 K": 16}, "doping_at_that_power_factor_per_cm3": {"300 K": 4e+19, "600 K": 1e+20, "900 K": 2e+20}, "seebeck_coefficient_at_that_power_factor_microvolt_per_K": {"300 K": -130, "600 K": -131, "900 K": -134}, "gap_of_these_bands_eV": 7.4}, "ground_state": {"method": "r²SCAN", "program": "dft", "energy_above_hull_meV_per_atom": 4, "magnetic_order": "none"}, "notes_on_the_results": {"notes": ["The bands have a gap of 7.40 eV, against a gap of 7.41 eV without spin–orbit coupling.", "Within 0.3 eV of their bottom, the conduction bands have minima at Γ (one valley).", "A null Seebeck coefficient at one doping is where the Fermi level would lie over 0.5 eV beyond the gap, which wasn't calculated."]}, "run_times": {"this_property": ["r²SCAN+SOC single point with band energies, 3 runs (8 atoms, 100 k-points): from 7 s (bands at 27 k-points) to 14 s (bands at 74 k-points) on 16 vCPUs (AMD EPYC), summing to 30 s.", "BoltzTraP2, band interpolation and Boltzmann transport (8 atoms, 10 bands, 128 irreducible k-points): 11 s on 4 vCPUs (AMD EPYC).", "BoltzTraP2, band interpolation and search for valleys (8 atoms, 10 bands, 128 irreducible k-points): 5 s on 4 vCPUs (AMD EPYC).", "Together these used 9.1 vCPU-minutes."]}}